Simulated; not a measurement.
{"formula": "Na4Ce3PuS8", "space_group": "R-3m", "property": "altermagnetism and spin splitting", "method": {"name": "r²SCAN", "program": "dft", "known_error": "Its classing of a given order agreed with a second analysis for all 137 antiferromagnets in our tests, so it is as sure as the calculated order and structure."}, "notes": ["These values belong to the calculated collinear order, which may well not be the real one, and another order would have others.", "The values leave out spin–orbit coupling.", "The remaining notes are on the crystal's structure and ground state.", "r²SCAN leaves the 4f electron of trivalent Ce at the Fermi level, which can make an insulator a metal. A partly filled 4f shell has several states in r²SCAN, and a calculation can end in one that is up to 0.1 eV per atom above the lowest.", "A partly filled 5f shell has several states in r²SCAN, and a calculation can end in one that is up to 0.1 eV per atom above the lowest, with another gap and another ranking of the magnetic orders.", "The moments on plutonium are the spins alone, without the orbital moment, which opposes the spin and is usually as large or larger. The real moments on plutonium, and their order, may be quite different, or they may vanish. With five 5f electrons plutonium's real moment is about 1 μB at most, and with six it is zero, so a larger spin here doesn't mean a larger real moment.", "r²SCAN puts the filled 5f levels of plutonium too high and the empty ones too low, so the real gap may be much wider than r²SCAN's.", "r²SCAN can choose the wrong magnetic order, or give one to a crystal that really has none."], "caution": "The crystal's structure or ground state is in some doubt; see the notes after the results.", "structure": {"cell": {"a": 8.307, "c": 19.788}, "sites": [["Na", "3a", 0, 0, 0], ["Na", "9e", 0.5, 0, 0], ["Ce", "9d", 0.5, 0, 0.5], ["Pu", "3b", 0, 0, 0.5], ["S", "6c", 0, 0, 0.2454], ["S", "18h", 0.1651, 0.8349, 0.5776]], "relaxed_in": "r²SCAN", "starting_structure": "a calculated one from the Alexandria database"}, "values": {"is_altermagnet": false, "largest_spin_moment_within_a_sphere_μB": 4.74}, "ground_state": {"method": "r²SCAN", "program": "dft", "energy_above_hull_meV_per_atom": 0, "magnetic_order": "antiferromagnetic"}, "notes_on_the_results": {"notes": ["In the calculated order, Pu spins are opposed in 1/3 of the Pu–Pu pairs at 8.16 Å and in 2/3 at 8.31 Å. In the calculated order, Ce spins are opposed in 1/3 of the Ce–Ce pairs at 4.15 Å. The real crystal's pattern can be another.", "It isn't an altermagnet, since a translation takes one spin's atoms to the other's, which makes the two spins' bands the same at every k-point. None of the orders that were searched is one.", "The remaining notes are on the crystal's structure and ground state.", "The ground state's band edges weren't searched for again with spin–orbit coupling, so its gap with that may be too wide."]}}